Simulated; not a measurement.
{"formula": "C24H30N6O6S2", "space_group": "P-1", "property": "orbital make-up of the electronic states", "method": {"name": "r²SCAN+rVV10, with Löwdin's projections of the states", "program": "our DFT code", "known_error": "In our tests on 61 crystals, our DFT code and VASP agreed within 0.05 eV on a centre and 1 point on a share nine times in ten, but another choice of orbitals often changes a share by 10 to 60% of itself, and typically moves a centre by 0.1 eV, or by 0.3 for an early metal's d and 0.7 for a metal's p."}, "notes": ["Our DFT code projects the states on free atoms' orbitals, made orthogonal by Löwdin's method, and our own script averages over energy, so counts and shares are approximate.", "A shell's centre is the mean energy of the middle 80% of its filled states, over all its element's atoms, and its marks are the means around their 10% and 90% points. Its count includes its share of the bonds, so a formally empty shell has one too.", "Energies are from the valence-band top, and states are counted down to −12 eV. A shell may have gaps between its marks, so its centre is a mean and needn't be a level. Weight in a distant band can pull a mark far out, and the centre too.", "The shares of the highest filled and the lowest empty state are means over any states that are degenerate with them. Those within 0.3 eV can differ, since a flatter band nearby can outweigh that state.", "The rest of the states lies in shells that aren't named, such as most elements' outer s, or in no orbital, as between the atoms.", "The remaining notes are on the crystal's structure and ground state.", "In a crystal of molecules, the gap in r²SCAN+rVV10 was typically 35 to 45% narrower than by G₀W₀ in our tests."], "caution": "Some of these results are doubtful; see the notes after them.", "values": {"filled_shells": {"C 2p": {"electrons_per_atom": 2.8, "centre_eV": -5.03, "lower_mark_eV": -9.5, "upper_mark_eV": -1.4}, "H 1s": {"electrons_per_atom": 0.6, "centre_eV": -6.68, "lower_mark_eV": -10.7, "upper_mark_eV": -3.4}, "O 2p": {"electrons_per_atom": 4.9, "centre_eV": -3.93, "lower_mark_eV": -7.7, "upper_mark_eV": -1.8}, "N 2p": {"electrons_per_atom": 4.2, "centre_eV": -5.93, "lower_mark_eV": -10.4, "upper_mark_eV": -1.5}, "S 3p": {"electrons_per_atom": 1.4, "centre_eV": -7.24, "lower_mark_eV": -9.7, "upper_mark_eV": -5.1}}, "shares_within_0.3_eV_of_the_valence_band_top_percent": {"C 2p": 96, "O 2p": 2, "H 1s": 1, "the rest": 1}, "shares_within_0.3_eV_of_the_conduction_band_bottom_percent": {"C 2p": 93, "O 2p": 2, "S 3p": 1, "the rest": 3}, "shares_of_the_highest_filled_state_percent": {"C 2p": 95, "O 2p": 2, "H 1s": 1, "the rest": 1}, "shares_of_the_lowest_empty_state_percent": {"C 2p": 94, "O 2p": 2, "S 3p": 1, "the rest": 3}}, "structure": {"cell": {"a": 6.09, "b": 7.067, "c": 14.943, "alpha": 83.96, "beta": 81.52, "gamma": 83.61}, "sites": [["C", "2i", 0.0132, 0.2335, 0.086], ["C", "2i", 0.0542, 0.9527, 0.5892], ["C", "2i", 0.1609, 0.9726, 0.4256], ["C", "2i", 0.1121, 0.8998, 0.6835], ["C", "2i", 0.2137, 0.9263, 0.5132], ["C", "2i", 0.2522, 0.4822, 0.3555], ["C", "2i", 0.2968, 0.4167, 0.5169], ["C", "2i", 0.326, 0.5588, 0.2701], ["C", "2i", 0.3416, 0.3524, 0.6784], ["C", "2i", 0.3748, 0.4883, 0.4288], ["C", "2i", 0.4171, 0.4268, 0.5885], ["C", "2i", 0.4681, 0.3586, 0.7463], ["H", "2i", 0.0198, 0.9461, 0.0879], ["H", "2i", 0.0538, 0.5131, 0.0901], ["H", "2i", 0.0081, 0.9877, 0.7325], ["H", "2i", 0.0972, 0.4159, 0.3693], ["H", "2i", 0.0864, 0.7505, 0.7067], ["H", "2i", 0.1416, 0.3498, 0.5295], ["H", "2i", 0.1839, 0.2902, 0.6923], ["H", "2i", 0.2314, 0.5551, 0.2146], ["H", "2i", 0.2887, 0.9501, 0.3677], ["H", "2i", 0.2734, 0.0285, 0.0941], ["H", "2i", 0.2922, 0.3708, 0.05], ["H", "2i", 0.2873, 0.6042, 0.9108], ["H", "2i", 0.3003, 0.8514, 0.8905], ["H", "2i", 0.287, 0.9155, 0.6869], ["H", "2i", 0.3822, 0.869, 0.5229], ["O", "2i", 0.1353, 0.2736, 0.8685], ["O", "2i", 0.4699, 0.0511, 0.8576], ["O", "2i", 0.4736, 0.3568, 0.9193], ["N", "2i", 0.1147, 0.0579, 0.0792], ["N", "2i", 0.1348, 0.3808, 0.0831], ["N", "2i", 0.2079, 0.7377, 0.904], ["S", "2i", 0.3799, 0.2527, 0.8565]], "relaxed_in": "r²SCAN+rVV10", "starting_structure": "a measured one from the Crystallography Open Database"}, "ground_state": {"method": "r²SCAN+rVV10", "program": "our DFT code", "energy_above_hull_meV_per_atom": 135, "magnetic_order": "none"}, "notes_on_the_results": {"notes": ["What a shell has below the lowest energy that is counted, as in the 2s bands of N, O and F, is left out, so its count can be short. That limit may run through a band here, so the marks and centres of H 1s and N 2p may depend on it."]}, "run_times": {"this_property": ["Our DFT code, r²SCAN+rVV10 single point with density of states (68 atoms, 60 k-points, 320-point k-mesh for the density of states): 2.4 min on 16 vCPUs (AMD EPYC)."]}}